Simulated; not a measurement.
{"material": "amorphous Hf₄₄Zr₃₂Al₁₆Ta₈ oxide", "nominal_atomic_percent": {"Al": 5.41, "Hf": 14.86, "O": 66.22, "Ta": 2.7, "Zr": 10.81}, "how_its_cells_were_made": "The learned potential PET-MAD-S 1.6 cooled 6 melts of about 100 atoms (starting temperature 4100 to 4400 K) at 90 to 280 K/ps, with its pressure corrected to DFT's, to 45% of their starting temperature, and then to 300 K in a few ps. VASP, in r²SCAN+rVV10 without spin, then relaxed each glass's atoms and volume at 0 K. Springs kept the hot anions from pairing. So fast a quench leaves more disorder than a real glass has, and the composition may really crystallise or unmix.", "cell": "Number 1 of 6. One cell's values scatter about the glass's.", "atoms_in_the_cell": {"Al": 5, "Hf": 15, "O": 67, "Ta": 3, "Zr": 11}, "structure": {"method": "A learned potential's quench, last relaxed in r²SCAN+rVV10 by our DFT code.", "cubic_cell_side_angstrom": 10.66, "positions_angstrom": {"Al": [[7.24, 1.18, 1.56], [5.79, 1.63, 4.39], [5.52, 6.52, 9.45], [0.23, 7.53, 1.81], [2.61, 7.88, 10.07]], "Hf": [[7.9, 3.76, 3.71], [8.0, 5.5, 0.94], [0.41, 8.93, 4.83], [3.24, 7.84, 6.47], [0.78, 10.19, 7.94], [2.57, 5.16, 1.32], [5.88, 9.02, 0.29], [8.13, 8.37, 2.61], [0.27, 2.11, 5.25], [6.04, 1.11, 8.93], [9.11, 1.95, 8.06], [9.81, 10.41, 0.45], [8.57, 10.59, 5.65], [5.68, 9.16, 5.13], [3.31, 4.35, 4.76]], "O": [[7.33, 10.01, 1.71], [1.03, 7.5, 3.39], [9.13, 7.23, 7.91], [2.99, 7.24, 8.39], [1.75, 9.16, 6.43], [4.02, 8.07, 4.49], [9.01, 1.22, 1.5], [5.03, 5.58, 8.04], [8.75, 3.8, 1.69], [0.34, 1.41, 7.27], [0.79, 0.84, 0.75], [7.25, 10.31, 9.9], [4.86, 5.45, 4.5], [9.26, 8.41, 10.26], [6.92, 7.31, 1.32], [1.13, 3.97, 5.57], [9.82, 3.84, 7.81], [4.88, 8.77, 6.86], [9.35, 6.7, 2.04], [1.23, 6.86, 0.47], [2.46, 9.18, 0.66], [6.66, 7.89, 9.27], [7.3, 5.54, 6.6], [4.43, 7.61, 10.4], [9.54, 5.48, 10.14], [4.58, 0.22, 4.62], [9.77, 10.65, 9.08], [8.97, 1.95, 5.93], [4.88, 0.89, 7.32], [7.19, 2.8, 8.24], [2.01, 9.92, 3.94], [1.89, 3.37, 8.58], [6.77, 2.1, 2.95], [6.52, 3.08, 5.25], [2.71, 5.93, 6.07], [6.78, 7.66, 4.06], [2.3, 1.44, 5.7], [3.34, 6.84, 2.13], [3.29, 2.53, 0.72], [6.93, 0.13, 4.62], [9.88, 2.51, 9.96], [6.36, 5.18, 10.38], [6.91, 5.14, 2.68], [3.43, 5.06, 10.13], [2.37, 0.47, 8.86], [3.53, 0.28, 2.19], [0.95, 5.77, 8.63], [4.14, 2.59, 4.0], [4.62, 2.72, 8.99], [6.38, 2.02, 0.26], [1.91, 4.82, 3.26], [8.91, 5.42, 4.52], [1.0, 8.54, 9.18], [9.93, 3.23, 3.74], [10.35, 0.21, 4.63], [3.92, 3.68, 6.65], [4.73, 10.58, 10.22], [5.08, 8.75, 2.22], [9.04, 8.68, 4.4], [10.58, 6.98, 5.69], [7.7, 0.37, 7.57], [1.35, 1.98, 3.27], [10.13, 9.13, 1.95], [4.46, 4.67, 1.86], [7.42, 8.76, 6.42], [9.89, 9.45, 6.8], [0.87, 4.03, 0.69]], "Ta": [[10.33, 7.08, 9.33], [0.21, 4.0, 9.33], [2.92, 1.03, 3.84]], "Zr": [[2.98, 5.14, 8.07], [2.87, 0.63, 0.26], [4.96, 3.54, 0.21], [5.29, 6.51, 2.87], [10.54, 2.61, 1.75], [3.2, 1.86, 7.54], [8.45, 6.99, 5.85], [0.3, 5.42, 4.49], [6.13, 4.07, 7.04], [3.13, 8.81, 2.61], [8.1, 9.12, 8.44]]}}, "density": {"method": "The volume that VASP's r²SCAN+rVV10 gave after the learned potential's quench.", "known_error": "It was 4% from the measured density (root mean square) in 45 oxide glasses and dense films.", "g_per_cm3": 7.44}, "thermal_conductivity": {"method": "Calculated by the harmonic theory of Allen and Feldman, in r²SCAN+rVV10 without spin, by our plane-wave PAW DFT code. That relaxed the cell's atoms again at its volume, to 0.003 eV/Å, and found its force constants by perturbation theory, at 500 eV and Γ. They were interpolated to 4×4×4 wavevectors, with the long-ranged forces of the Born charges. A mode's diffusivity sums its couplings to the others by the heat flux, and we gave that sum's delta function a Gaussian's standard deviation of 1.2 meV, which is four spacings of the lower half of the modes. The modes have Bose–Einstein statistics, and the structure is frozen at every temperature. Anharmonicity, the long free paths of sound waves, any electrons' heat and a film's interfaces are left out.", "known_error": "It usually reads low, and it failed its check on films. For about 55 bulk oxide glasses at room temperature, it gave a median 0.8 of the measured value, and 0.65 to 1.1 for eight in ten. About a quarter of those were measured as diffusivities, which we multiplied by our own heat capacities. For 19 oxide and nitride films the median was 0.8 too, but that range was 0.5 to 1.6, and it predicted the changes between one laboratory's films no better than assuming none. In–Zn and In–Ga–Zn oxides read 0.45 to 0.75, and no oxide of Hf or Zr could be checked. Other temperatures are nearly unchecked, and the cold values can be much lower still, as Si₃N₄'s was at 100 K.", "at_300_k_w_per_m_k": 0.895, "along_x_y_and_z_at_300_k_w_per_m_k": [0.939, 0.92, 0.827], "by_temperature_w_per_m_k": {"100 K": 0.413, "150 K": 0.59, "200 K": 0.725, "250 K": 0.824, "300 K": 0.895, "400 K": 0.985, "500 K": 1.03, "600 K": 1.06}}, "dielectric_response": {"method": "Perturbation theory in r²SCAN+rVV10 by our DFT code, on a shifted 2×2×2 mesh, with the ions' part from the harmonic modes at Γ. One soft mode can dominate that part in a cell.", "known_error": "These weren't themselves checked against measurements. In 356 oxide cells both constants were a median 2% above those of a method in VASP, whose static constant erred by about 25% against measured oxides. That one was 1.6 to 1.8 times too high for five of nine films with much La or Zr, and only 0.4 to 0.6 of the four highest measured constants, those of Nb₂O₅, SrTa₂O₆, LaLuO₃ and a bismuth borate.", "electronic_dielectric_constant": 4.39, "static_dielectric_constant": 20.3, "mean_born_charges_e": {"Al": 3.13, "Hf": 4.97, "O": -2.47, "Ta": 6.07, "Zr": 5.2}}, "notes_on_the_results": {"remarks": ["1 of the 6 melts showed Bragg peaks at first, and ended amorphous only when cooled again, faster."]}, "run_times": ["r²SCAN+rVV10 relaxation, perturbation theory with a field and Allen–Feldman sums in our DFT code (101 atoms): 448 s on 16 vCPUs (AMD EPYC)."]}